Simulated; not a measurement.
{"formula": "K2LiInAs2", "space_group": "Cmce", "property": "point defect", "of": {"defect": "In vacancy"}, "method": {"name": "r²SCAN+rVV10 supercell at one k-point, searched from several starting structures in PBEsol, corrected for its size, and set against HSE06's band edges", "program": "VASP 6.6.1, with our DFT code for the band edges and the permittivity, and pydefect 0.10.1 for the correction"}, "notes": ["Charges from +3 to −3 were calculated, in a supercell of 48 atoms whose images lie 11.9 Å apart. There, at one mean-value k-point, away from Γ, VASP relaxed 44 defect structures with PBEsol, and then, with r²SCAN+rVV10, the best at each charge that the defect held. A relaxation stops, often at its first step in the second functional, once it is predicted to gain under 4 meV more in the first or 8 meV in the second, and that gain is counted. One that runs out of steps may have up to 50 meV left. The size correction (after Kumagai and Oba) uses a static permittivity of 9.0 to 14.0 by axis.", "The remaining notes are on the crystal's structure and ground state.", "The gap in r²SCAN+rVV10 is typically 20 to 30% too narrow, by our tests."], "caution": "Some of these results are doubtful; see the notes after them.", "values": {"host_band_gap_eV": 1.42, "stable_charges": null, "transition_levels": [{"charges": "+2/+1", "above_valence_band_eV": 0.19, "below_conduction_band_eV": 1.22}, {"charges": "+1/-1", "above_valence_band_eV": null, "below_conduction_band_eV": null}, {"charges": "-1/-2", "above_valence_band_eV": null, "below_conduction_band_eV": null}, {"charges": "-2/-3", "above_valence_band_eV": 0.8, "below_conduction_band_eV": 0.61}], "formation_energy_with_fermi_level_at_valence_band_top_eV": {"+3": 1.34, "+2": 1.3, "+1": 1.49, "0": 2.53, "-1": null, "-2": 3.74, "-3": 4.54}, "formation_energy_with_fermi_level_in_mid_gap_eV": null, "growth_for_these_energies": {"favours_the_defect": "most", "chemical_potentials_from_elements_at_0_K_eV": {"In": -1.11}, "in_equilibrium_with": ["solid Li₃As from the Materials Project", "solid K₅As₄ from the Materials Project", "solid KAs from the Materials Project"]}, "opposite_growth": {"chemical_potentials_from_elements_at_0_K_eV": {"In": -0.04}, "in_equilibrium_with": ["solid InAs from the Materials Project", "solid KIn₄ from the Materials Project", "solid LiInAs (structure by analogy)"], "adds_to_formation_energy_eV": 1.07}, "unpaired_electrons": {"+2": 1, "+1": 0, "-1": 0, "-2": 1, "-3": 0}}, "structure": {"cell": {"a": 12.818, "b": 15.461, "c": 6.367}, "sites": [["K", "8e", 0.25, 0.1766, 0.25], ["K", "8f", 0, 0.1741, 0.7263], ["Li", "8d", 0.3805, 0, 0], ["In", "8d", 0.1319, 0, 0], ["As", "8e", 0.25, 0.3987, 0.25], ["As", "8f", 0, 0.0984, 0.2312]], "relaxed_in": "r²SCAN+rVV10", "starting_structure": "a measured one from the Crystallography Open Database"}, "ground_state": {"method": "r²SCAN+rVV10", "program": "our DFT code", "energy_above_hull_meV_per_atom": 0, "magnetic_order": "none"}, "notes_on_the_results": {"notes": ["Aligned by the mean electrostatic potential, HSE06's valence-band top lies 0.18 eV below r²SCAN+rVV10's, and its conduction-band bottom 0.08 eV above r²SCAN+rVV10's, whose gap is 1.15 eV with the supercell's settings. Unless it is said below, a deep level stays put while those edges move, so its depth changes by that edge's shift.", "At a charge of −2 the hole has a wide orbital made of the band's own states, so that hole's energy is counted from the valence-band top, and moves with it from r²SCAN to HSE06.", "At a charge of −3, its 4 nearest As (at first 2.70 Å away) move about 0.15 Å outwards, and its 3 nearest Li (at first 3.19 Å away) move about 0.15 Å inwards. At a charge of −2, with one unpaired electron and 68% of the atoms' spin on four As, its 4 nearest As (at first 2.70 Å away) move about 0.1 Å outwards, and its 3 nearest Li (at first 3.19 Å away) move about 0.05 Å inwards. At a charge of +1, one As atom nearby moves 2.7 Å, into the empty site, and then has 3 As at 2.54 to 2.58 Å. At a charge of +2, with one unpaired electron and 44% of the atoms' spin on one In and one As, one As atom nearby moves 2.7 Å, into the empty site, and then has 3 As at 2.54 Å.", "At a charge of +3 it or the atoms near it can rearrange, but the best such structure that was found misses being stable by 0.05 eV where it comes nearest: one As atom nearby moves 2.6 Å, into the empty site, and then has 3 As at 2.54 Å.", "The following capture's numbers are only for information, and aren't settled, since a carrier has a wide orbital, which so small a cell confines. At a charge of −3 the defect can capture a hole from the valence-band top, which frees 0.80 eV. The atoms then move, by 2.0 amu^½ Å in mass-weighted distance, and give 0.16 eV to phonons, so the emission peaks at 0.64 eV. Of that relaxation, 0.10 eV is the correction for the cell's size, mostly for the ions' polarisation beyond it. The motion and its forces are only those within the cell. They relax too little within the cell for the phonons' energy to be told from noise, but by a classical estimate the band is 0.22 eV wide at half its height at 300 K. As it came, that energy is 19 meV, for a Huang–Rhys factor of 8.8, which is only for information. The two states' parabolas cross 0.61 eV up, which is the classical barrier to capture without light. Any error in HSE06's gap passes into these energies.", "At a charge of −1 or above, the vacancy's holes can bond the anions around it in many ways. So further starting structures brought those anions together, or moved one towards the empty site. The most promising new structures, if any, were also relaxed in r²SCAN+rVV10, and count where it finds them clearly lower. A still lower one isn't ruled out. That near the valence-band top, and at so high a charge, (+2/+1) may not lie in the gap at all, given the error of the correction for the cell's size.", "The closed shell at a charge of −1 came out unstable beside a stable open one, from whose structure it wasn't started. So a lower form or spin of it may have been missed, and its energy and levels aren't settled. That charge may be the lowest in mid-gap, so the energy there isn't settled. With the Fermi level at the conduction-band bottom, Li on In's site and a distant vacancy of Li together cost 1.1 eV less, so there this vacancy may turn into such a pair.", "These numbers aren't settled, and are only for information. The charges that came out stable are +2, +1, −2 and −3. With the Fermi level at the valence-band top, the formation energy came out at 3.33 eV at a charge of −1. Counted from the valence-band top, the runs put the level (+1/−2) at 0.75 eV. In mid-gap the formation energy came out at 2.20 eV.", "The size correction reaches 2.1 eV, so the energy at a charge of −3 is less sure. Its structure at a charge of −1 isn't described here, and may differ by bonds that are broken or made. At a charge of +1 and +2 it has in effect become As on In's site beside a vacancy of As. No barrier to that change was calculated, so a plain vacancy may persist, with other levels. Only the nearest neighbours are listed, so longer bonds may be left out."], "on_the_method": {"known_error": "This sort of defect wasn't checked systematically, but donors' levels deeper than 0.1 eV were 0.4 eV from measured ones on average, and anion vacancies' 0.6 eV; formation energies were 0.5 eV off for Schottky and Frenkel pairs, nearly all in halides, and a like calculation of neutral oxygen vacancies was 0.8 eV off."}}, "run_times": {"this_property": ["Our DFT code, r²SCAN single point (24 atoms, 16 k-points): 22 s on 4 vCPUs (AMD EPYC).", "Our DFT code, r²SCAN single point (24 atoms, 72 k-points): 12 s on 16 vCPUs (AMD EPYC).", "Our DFT code, r²SCAN single point with band energies (24 atoms, 16 k-points, bands at 31 k-points): 12 s on 16 vCPUs (AMD EPYC).", "Our DFT code, r²SCAN single point with band energies, 3 runs (24 atoms, 16 k-points): from 27 s (bands at 9 k-points) to 31 s (bands at 5 k-points) on 4 vCPUs (AMD EPYC), summing to 86 s.", "Our DFT code, HSE06 single point with band energies (24 atoms, 45 k-points, bands at 1 k-point): 5.1 min on 32 vCPUs (AMD EPYC).", "Our DFT code, r²SCAN single point with band energies (24 atoms, 45 k-points, bands at 4 k-points): 12 s on 16 vCPUs (AMD EPYC).", "Our DFT code, r²SCAN DFPT Γ-point phonons, permittivity and Born charges with their ground state (24 atoms, 45 k-points, further k-points of its own for the field's response): 2.9 min on 16 vCPUs (AMD EPYC).", "pydefect, finite-size charge corrections, 51 runs: 2 to 3 s each on 4 vCPUs, summing to 2.0 min.", "Its runs, timed or not, include those on the perfect crystal, and any on an element, but not those behind its hull of competing phases."]}}